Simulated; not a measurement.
{"formula": "CaPbF6", "space_group": "Fm-3m", "property": "refractive index and optical absorption", "method": {"name": "r²SCAN by independent particles, moved to HSE06's gap, without excitons, local fields, phonons or spin–orbit coupling", "program": "dft", "known_error": "In our tests on 54 crystals with direct gaps over 1.2 eV, it missed the refractive index measured below the gap by 3% on average, while Abbe numbers were about a quarter too high, and absorption near the edge was often only half the measured."}, "notes": ["If p, d or f levels of Pb form a band edge, spin–orbit coupling mixes them, which can brighten a weak or forbidden transition, though not one that parity forbids.", "The onsets rest on HSE06's gap, which is too narrow in such halides, and leave out excitons, which lower a real edge and so take back part of that error. In our tests on five, that gap lay from 1.5 eV under the measured edge of absorption to 0.3 above it.", "The remaining notes are on the crystal's structure and ground state.", "The gap of a halide in r²SCAN is typically 25 to 35% too narrow, by our tests."], "values": {"refractive_index_at_long_wavelengths": 1.4, "electronic_permittivity": 1.96, "refractive_index_at_589_nm": 1.41, "abbe_number": 53, "onset_of_direct_absorption_at_1_per_μm_eV": 6.5, "onset_above_band_gap_eV": 0.51, "onset_of_direct_absorption_at_10_per_μm_eV": 6.58, "direct_absorption_at_589_nm_per_μm": 0, "efficiency_of_an_ideal_solar_cell_0.5_μm_thick_by_direct_absorption_percent": 0.0}, "structure": {"cell": {"a": 8.622}, "sites": [["Ca", "4a", 0, 0, 0], ["Pb", "4b", 0.5, 0.5, 0.5], ["F", "24e", 0.2603, 0, 0]], "relaxed_in": "r²SCAN", "starting_structure": "a calculated one from the Materials Project"}, "ground_state": {"method": "r²SCAN", "program": "dft", "energy_above_hull_meV_per_atom": 8, "magnetic_order": "none"}, "notes_on_the_results": {"notes": ["Every transition is moved up by 1.47 eV, which makes the least direct gap 5.99 eV, as in HSE06. That is also its band gap.", "The transition across r²SCAN's least direct gap, at Γ, is forbidden or nearly so: its Kane energy 2|p|²/m is under 0.01 eV. The first transition at that point whose mean Kane energy is 1 eV or more lies 0.53 eV higher.", "Direct absorption that is under 1 per μm, but can still matter in a thick piece, begins at the least direct gap of 5.99 eV.", "Up to 13 eV, the mean ε₂, smoothed, has peaks of 2.0 at 6.9 eV, 4.2 at 8.8 eV and 0.95 at 11.6 eV."]}, "run_times": {"this_property": ["HSE06 single point with band energies (8 atoms, 3×3×3 k-mesh, bands at 4 k-points): 12 s on 16 vCPUs (AMD EPYC).", "r²SCAN single point with independent-particle optics, 2 runs (8 atoms, 5×5×5 k-mesh): 5 s (1 k-point for the optics, 24 empty bands) and 18 s (37 empty bands) on 4 vCPUs (AMD EPYC).", "Together these used 4.7 vCPU-minutes."]}}